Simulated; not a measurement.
{"formula": "YbFe2O4", "space_group": "R-3m", "property": "a calculation that gave no result", "of": "relaxed structure and ground state", "method": {"name": "PBE0", "program": "dft", "in_general": "The crystal is relaxed with density functional theory in a plane-wave PAW code, using PBE0, a hybrid functional with a quarter of exact exchange, with spin. DFT starts from a learned potential's guess (PET-MAD or PET-OMat) where that lies near the starting structure, and from the starting structure too where the guess goes far. A few collinear magnetic orders are tried wherever a moment survives, and the relaxation keeps the starting symmetry unless such an order lowers it. All this is at 0 K, for perfectly ordered crystals, without zero-point energy, spin–orbit coupling, a Hubbard U or long-range dispersion forces. Here r²SCAN relaxes each crystal first and searches its magnetic orders. PBE0 then relaxes it again on a coarser k-mesh, and its energy is corrected to the usual mesh by the change that r²SCAN shows between the two. In HSE06, where we tested it, that leaves an error of about 2 meV per atom in an insulator, and up to 20 in a metal. Where both functionals give a crystal no moments and a gap of over 0.15 eV, and r²SCAN shows that the coarser mesh displaces its structure, that is corrected in the same way."}, "notes": ["Its times may leave out other runs that it had begun."], "structure": {"relaxed_in": null, "starting_structure": "a measured one from the Crystallography Open Database", "before_relaxation": {"space_group": "R-3m", "cell": {"a": 3.455, "c": 25.054}, "sites": [["Yb", "3a", 0, 0, 0], ["Fe", "6c", 0, 0, 0.215], ["O", "6c", 0, 0, 0.1292], ["O", "6c", 0, 0, 0.2925]]}}, "notes_on_the_results": {"notes": ["The electrons did not reach self-consistency."]}, "run_times": {"this_calculation": ["r²SCAN single point, 15 runs: from 5 s (7 atoms, 338 k-points, light settings) to 7.0 min (14 atoms, 169 k-points, spin-polarised, light settings) on 4 vCPUs, summing to 23 min.", "r²SCAN single point, 7 runs (14 atoms, 196 k-points, spin-polarised, light settings): 38 s to 9.9 min each on 16 vCPUs, summing to 18 min.", "r²SCAN single point, 3 runs (14 atoms, 588 k-points, spin-polarised): 4.4 to 20 min each on 32 vCPUs, summing to 36 min.", "r²SCAN relaxation, 4 runs (spin-polarised): from 42 s (7 atoms, 578 k-points, 7 steps) to 22 min (14 atoms, 240 k-points, 8 steps) on 16 vCPUs (AMD EPYC), summing to 59 min.", "r²SCAN relaxation (14 atoms, 588 k-points, spin-polarised, 9 steps): 15 min on 32 vCPUs (AMD EPYC).", "r²SCAN relaxation, with its SCF unconverged, 4 runs (14 atoms, spin-polarised): from 92 s (240 k-points) to 2.5 min (588 k-points) on 16 vCPUs (AMD EPYC), summing to 7.4 min.", "r²SCAN+U single point, 14 runs: from 10 s (7 atoms, 338 k-points, light settings) to 10 min (14 atoms, 36 k-points, spin-polarised, light settings) on 4 vCPUs, summing to 40 min.", "r²SCAN+U single point, 7 runs (14 atoms, spin-polarised, light settings): from 55 s to 8.7 min (both of those: 196 k-points) on 16 vCPUs, summing to 28 min.", "r²SCAN+U single point (14 atoms, 588 k-points, spin-polarised): 12 min on 32 vCPUs (Intel Xeon).", "r²SCAN+U search for the lowest filling of the orbitals, 2 runs (spin-polarised, light settings): 60 s (7 atoms, 49 k-points) and 3.3 min (14 atoms, 18 k-points) on 4 vCPUs.", "r²SCAN+U single point, with its SCF unconverged (14 atoms, 588 k-points, spin-polarised): 7.1 min on 16 vCPUs (AMD EPYC).", "PBE0 single point, with its SCF unconverged, 3 runs (spin-polarised): from 30 s (7 atoms, 200 k-points) to 2.7 min (14 atoms, 100 k-points) on 16 vCPUs (AMD EPYC), summing to 4.5 min.", "PBEsol+U single point, 4 runs (spin-polarised): from 28 s (7 atoms, 49 k-points) to 2.9 min (14 atoms, 25 k-points) on 4 vCPUs (Intel Xeon), summing to 6.1 min.", "PBEsol+U search for the lowest filling of the orbitals, 2 runs (spin-polarised, light settings): 3.3 min (7 atoms, 49 k-points) and 4.5 min (14 atoms, 25 k-points) on 4 vCPUs (Intel Xeon).", "PBE0 single point, 3 runs (spin-polarised): from 4.0 min (7 atoms, 200 k-points) to 37 min (14 atoms, 100 k-points) on 16 vCPUs (AMD EPYC), summing to 50 min.", "PBE0 relaxation, with its SCF unconverged, 2 runs (14 atoms, 100 k-points, spin-polarised): 54 s to 2.1 min each on 16 vCPUs (AMD EPYC).", "Together these used 86 vCPU-hours."]}}